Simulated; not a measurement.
{"what": "The passage of one In atom through graphene with no defect, at 6% biaxial tension.", "series": ["Metals through graphene with no defect, at 6% biaxial tension (the metal changes)", "In through graphene with no defect, under biaxial tension (the strain changes)"], "method": "Plane-wave PAW DFT in our DFT code, with a smooth cutoff about 390 eV, Gaussian smearing of 0.05 eV, a dipole correction and a search for lower electronic states at each minimum and top. Structures, and every value that names no other method, are from r²SCAN+rVV10 on a shifted 2×2 k-mesh, at its own lattice constant. The values of HSE06+rVV10, rev-vdW-DF2, RPBE are single points at those structures, and not their own minima or saddles. HSE06's rVV10 has our DFT code's own fitted damping. RPBE has no dispersion. Each value under energies includes the change that r²SCAN+rVV10 gave on a shifted 4×4 k-mesh. The periodic cell is neutral, with one guest, and the sheet free-standing, with no substrate, metal film or field. Energies are static, with no zero-point or thermal terms, and with collinear spin and no spin–orbit coupling.", "search": "The learned potential PET-MAD-S 1.6 proposed the structures: it dropped the atom on up to ten spots of each face (or of one, where they're alike) and put it at 16 random places in the sheet, all within 2.3 Å of the cell's middle, and relaxed 8 ways through, of which 1 had its minima relaxed in DFT. The minima and tops given here were then relaxed in r²SCAN+rVV10, with every atom free and the cell fixed, the tops by a climbing elastic band. The atom was also dropped on any of the usual sites that those lacked in r²SCAN+rVV10 itself. The path is the lowest over all those hops, which may be joined through copies by symmetry. Hops that looked far lower than the highest weren't climbed. No path was tried on which the atom stays behind in place of one of the sheet's, so a lower route may exist.", "lab_check": "The barriers are unchecked, as we found no measured one for a metal's passage through a known opening. Against related measurements, mostly on supported sheets or bulk crystals, r²SCAN+rVV10 missed two of our marks. Taking a top under the free atom's energy plus 0.3 eV as passable, it gave 4 of 5 reported outcomes (3 of them inferred with DFT's help), but not the only one that was blocked, Au at bilayer silica. For K on graphene it gave a binding 46% (0.46 eV) stronger, and a height just over 7% lower, than those on graphite, against marks of 25% and 7%. It met our marks on 6 bond lengths in graphene's holes (1.2% off on average; 4 are EXAFS fits of N-doped carbon powders) and on adatoms' sites and magnetism (5 of 6 right, but not Co's site).", "known_errors": "The search can miss a lower path or minimum. A second one, with other random starts and twice the effort, moved 5 of 58 random cases' barriers by over 0.1 eV: one down by 0.4 eV (53%), and four up by 8 to 14%. Another learned potential led DFT to a barrier over 0.1 eV lower in 2 of 27 (by 4 to 5%), and to such a deeper minimum in 1 of 28 (by 7% of its binding). Cells about twice as large moved 10 barriers by 0.05 eV on average (1.5% of their mean, but 45% of the smallest), and their binding energies by up to 7%, though the cases that depend most on the k-mesh weren't among them. In 4 cases VASP, on the same structures, differed by up to 0.02 eV in the barrier (at most 8%) and up to 0.13 eV in the binding energy (29% of that one).", "definitions": "A minimum counts if the guest has pulled none of the sheet's atoms from its place, or else only where no other was found. A landing is the lowest such one that an atom dropped from that side relaxed into, which can lie within the sheet, or at which the proposed paths stopped at over 0.5 Å from the middle on that side, if the way from there has the same top. A barrier is the path's top over that landing, so it leaves out the energy to get away again afterwards. The binding energy is the free atom's and the empty sheet's, less that of the deepest minimum that counts, which needn't lie on the path. A height is over the sheet's middle plane, as that lies about the atom. The solid metal is tetragonal In.", "empty_sheet": {"cell": "C72", "unstrained_lattice_constant_A": 2.455, "faces_are_alike": true, "widest_straight_channel_radius_to_the_nuclei_A": 1.5, "buckling_A": 0.0, "cell_moment_muB": {"r²SCAN+rVV10": 0.0, "HSE06+rVV10": 0.0, "rev-vdW-DF2": 0.0, "RPBE": 0.0}, "work_function_of_the_upper_face_eV": 4.75}, "free_atom_moment_muB": {"r²SCAN+rVV10": 1.0, "HSE06+rVV10": 1.0, "rev-vdW-DF2": 1.0, "RPBE": 1.0}, "energies": {"barrier_from_above_eV": {"r²SCAN+rVV10": 8.93, "HSE06+rVV10": 8.98, "rev-vdW-DF2": 9.19, "RPBE": 9.41}, "binding_energy_eV": {"r²SCAN+rVV10": 1.46, "HSE06+rVV10": 1.46, "rev-vdW-DF2": 1.44, "RPBE": 0.89}, "top_over_the_free_atom_eV": {"r²SCAN+rVV10": 7.46, "HSE06+rVV10": 7.52, "rev-vdW-DF2": 7.75, "RPBE": 8.52}, "deepest_minimum_over_the_solid_metal_eV": {"r²SCAN+rVV10": 1.18}, "top_over_the_solid_metal_eV": {"r²SCAN+rVV10": 10.11}}, "agreement": {"barrier_from_above": "The 4 functionals span 0.48 eV (5% of r²SCAN+rVV10's value), and agree on the sign.", "binding_energy": "The 4 functionals span 0.57 eV (39% of r²SCAN+rVV10's value), and agree on the sign.", "top_over_the_free_atom": "The 4 functionals span 1.06 eV (14% of r²SCAN+rVV10's value), and agree on the sign."}, "rates": {"about": "log₁₀ of the passages a second of an atom at the upper landing, by Arrhenius's law with an assumed, and not calculated, attempt frequency of 10¹³ per second. It leaves out getting away on the far side, and the atom's leaving by easier ways.", "at_100_C": {"r²SCAN+rVV10": -107.6, "HSE06+rVV10": -108.3, "rev-vdW-DF2": -111.1, "RPBE": -114.1, "spread_in_decades": 6.5}, "at_400_C": {"r²SCAN+rVV10": -53.9, "HSE06+rVV10": -54.2, "rev-vdW-DF2": -55.8, "RPBE": -57.5, "spread_in_decades": 3.6}}, "landing_from_above": {"height_A": 2.38, "nearest_neighbours_A": {"C": [2.82, 2.83, 2.83, 2.83, 2.83, 2.83]}, "guest_hirshfeld_moment_muB": 0.0, "guest_bader_charge_e": 0.71, "largest_move_of_a_sheet_atom_A": 0.02, "cell_moment_muB": {"r²SCAN+rVV10": 0.0, "HSE06+rVV10": 0.69, "rev-vdW-DF2": 0.0, "RPBE": 0.0}, "about_the_moments": "On so coarse a k-mesh a hybrid can give a sheet with little or no gap a false moment.", "work_function_of_the_upper_face_eV": 3.69}, "top_of_the_path": {"height_A": -1.17, "nearest_neighbours_A": {"C": [2.11, 2.13, 2.17, 2.23]}, "guest_hirshfeld_moment_muB": 0.29, "guest_bader_charge_e": 1.18, "sheet_bonds_opened": ["C–C from 1.50 to 3.13 Å", "C–C from 1.50 to 3.05 Å"], "largest_move_of_a_sheet_atom_A": 1.74, "cell_moment_muB": {"r²SCAN+rVV10": 1.0, "HSE06+rVV10": 1.0, "rev-vdW-DF2": 1.0, "RPBE": 1.0}, "work_function_of_the_upper_face_eV": 4.8, "energy_of_bending_the_sheet_alone_eV": 10.56}, "path": {"about": "From above to below, in r²SCAN+rVV10, without the finer mesh. Energies count from the landing from above, and the images' include the smearing's entropy.", "steps": [{"minimum_eV": 0.0, "height_A": 2.38, "nearest_neighbours_A": {"C": [2.82, 2.83, 2.83, 2.83, 2.83, 2.83]}}, {"hop": "climbed", "top_eV": 8.77, "images_height_A": [2.38, 2.3, 1.8, 1.12, -0.11, -1.17, -1.91, -2.31, -2.38], "images_eV": [0.0, 0.45, 5.66, 7.23, 8.21, 8.78, 6.89, 1.16, 0.0], "images_cell_moment_muB": [0.0, 0.0, 1.0, 1.0, 1.0, 1.0, 1.0, 0.0, 0.0]}, {"minimum_eV": 0.0, "height_A": -2.38, "nearest_neighbours_A": {"C": [2.82, 2.83, 2.83, 2.83, 2.83, 2.83]}}]}, "structures": {"about": "Cartesian positions in Å, from r²SCAN+rVV10, of the guest and of 24 of the sheet's atoms about its way.", "cell": [[15.612, 0.0, 0.0], [-7.806, 13.521, 0.0], [0.0, 0.0, 14.0]], "empty": ["C 0.00 1.50 0.00", "C 1.30 0.75 0.00", "C -1.30 3.76 0.00", "C 0.00 3.00 0.00", "C 2.60 -3.00 0.00", "C 1.30 -0.75 0.00", "C 2.60 -1.50 0.00", "C 2.60 1.50 0.00", "C 3.90 0.75 0.00", "C 1.30 3.76 0.00", "C 2.60 3.00 0.00", "C 3.90 -0.75 0.00", "C -3.90 0.75 0.00", "C -2.60 -3.00 0.00", "C -1.30 -3.76 0.00", "C -3.90 -0.75 0.00", "C -2.60 -1.50 0.00", "C -2.60 1.50 0.00", "C -1.30 0.75 0.00", "C -2.60 3.00 0.00", "C 0.00 -3.00 0.00", "C 1.30 -3.76 0.00", "C -1.30 -0.75 0.00", "C 0.00 -1.50 0.00"], "landing_from_above": ["In 0.00 0.00 2.37", "C 0.00 1.52 -0.01", "C 1.31 0.76 -0.01", "C -1.30 3.76 0.00", "C 0.00 3.02 0.00", "C 2.61 -3.01 0.00", "C 1.31 -0.76 -0.01", "C 2.61 -1.51 0.00", "C 2.61 1.51 0.00", "C 3.91 0.75 0.00", "C 1.30 3.76 0.00", "C 2.61 3.01 0.00", "C 3.91 -0.75 0.00", "C -3.91 0.75 0.00", "C -2.61 -3.01 0.00", "C -1.30 -3.76 0.00", "C -3.91 -0.75 0.00", "C -2.61 -1.51 0.00", "C -2.61 1.51 0.00", "C -1.31 0.76 -0.01", "C -2.61 3.01 0.00", "C 0.00 -3.02 0.00", "C 1.30 -3.76 0.00", "C -1.31 -0.76 -0.01", "C 0.00 -1.52 -0.01"], "top_of_the_path": ["In -0.31 0.10 -1.54", "C 0.36 1.56 -0.13", "C 1.58 0.82 0.05", "C -1.27 3.70 -0.14", "C 0.16 2.99 -0.08", "C 2.72 -3.04 0.09", "C 1.58 -0.80 0.00", "C 2.80 -1.54 0.14", "C 2.80 1.54 0.15", "C 4.05 0.77 0.17", "C 1.41 3.78 0.06", "C 2.73 3.04 0.12", "C 4.05 -0.76 0.18", "C -4.14 0.76 -0.05", "C -2.68 -3.01 -0.17", "C -1.28 -3.70 -0.17", "C -4.16 -0.76 -0.02", "C -2.98 -1.56 -0.42", "C -2.96 1.53 -0.50", "C -2.35 0.63 -1.38", "C -2.67 3.00 -0.21", "C 0.15 -2.98 -0.17", "C 1.40 -3.77 0.02", "C -2.38 -0.70 -1.31", "C 0.39 -1.55 -0.32"]}, "run_times": ["relaxation with r²SCAN+rVV10 in our DFT code (2 atoms): 4 s on 8 vCPUs (AMD EPYC).", "starting structures, relaxed by the learned potential PET-MAD-S 1.6 (72 atoms): 51 s on 4 vCPUs (AMD EPYC).", "r²SCAN+rVV10 relaxations in our DFT code, with searches for lower electronic states, 6 runs (72 to 73 atoms): 77 to 350 s each on 16 vCPUs (AMD EPYC, AMD EPYC 9755, Intel Xeon).", "a search for resting places and paths, by the learned potential PET-MAD-S 1.6 (73 atoms): 623 s on 8 vCPUs (AMD EPYC).", "r²SCAN+rVV10 climbing elastic band in our DFT code, with a search for lower electronic states at its top, 2 runs (73 atoms): 848 to 2,961 s each on 16 vCPUs (Intel Xeon).", "single points in our DFT code, with searches for lower electronic states, by r²SCAN+rVV10, rev-vdW-DF2, RPBE, 4 runs (1 to 73 atoms): 323 to 568 s each on 16 vCPUs (AMD EPYC, AMD EPYC 9755).", "HSE06+rVV10 single point in our DFT code, started from r²SCAN+rVV10's, with searches for lower electronic states, 2 runs (73 atoms): 28 to 42 s each on one H100.", "single points in our DFT code, with searches for lower electronic states, by r²SCAN+rVV10 (72 atoms): 217 s on 16 vCPUs (AMD EPYC 9755).", "HSE06+rVV10 single point in our DFT code, started from r²SCAN+rVV10's, with searches for lower electronic states, 2 runs (1 to 72 atoms): 25 to 27 s each on one H200.", "r²SCAN+rVV10 relaxation of the solid metal in our DFT code (1 atoms): 24 s on 8 vCPUs (AMD EPYC)."]}